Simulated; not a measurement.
{"formula": "PrAgOSe", "space_group": "P4/nmm", "property": "effective masses", "method": {"name": "r²SCAN without spin–orbit coupling or phonons, as the bare bands' conductivity masses, averaged over each edge's carriers at 300 K", "program": "Our DFT code and BoltzTraP2 26.3.1", "known_error": "We have no test with 4f electrons in the core, and in our tests against HSE06 with spin–orbit coupling, r²SCAN's mean masses were 8% off for the electrons of 12 semiconductors and 13% off for the holes of nine, which were mostly too light."}, "notes": ["A carrier's mass is the harmonic mean over directions.", "The distance to the next band is the least at one k-point, among the states within 0.1 eV of the edge.", "Real 4f levels, which are left out, can lie within the gap, and then take the place of a band edge.", "The remaining notes are on the crystal's structure and ground state.", "Pr is calculated as trivalent, with its 4f electrons held in the core, so their moment and levels are left out. Its PAW file is pslibrary's, regenerated with an added f projector that was set by agreement with VASP.", "Pr's filled 4f level can really lie above the anions' bands, and narrow the gap greatly.", "r²SCAN puts Cu's and Ag's filled d levels too high, so such a compound's gap is typically 0.6 to 1.1 eV too narrow, and can close."], "structure": {"origin_choice": 2, "cell": {"a": 4.095, "c": 9.449}, "sites": [["Ag", "2a", 0.75, 0.25, 0], ["Pr", "2c", 0.25, 0.25, 0.3733], ["O", "2b", 0.75, 0.25, 0.5], ["Se", "2c", 0.25, 0.25, 0.8012]], "relaxed_in": "r²SCAN", "starting_structure": "a calculated one, made by putting other elements into a structure from the Materials Project or the Crystallography Open Database and relaxing it with the learned potential PET-OMat"}, "values": {"electron_mass_mₑ": 0.3, "electron_masses_by_direction_mₑ": {"in the ab plane": 0.28, "along c": 0.35}, "electron_density_of_states_mass_mₑ": 0.29, "effective_density_of_conduction_states_at_300_K_per_cm3": 3.8e+18, "conduction_bottom_at": "Γ", "distance_to_the_next_conduction_band_eV": 1.51, "hole_mass_mₑ": 0.75, "hole_masses_by_direction_mₑ": {"in the ab plane": 0.6, "along c": 1.5}, "hole_density_of_states_mass_mₑ": 1.9, "effective_density_of_valence_states_at_300_K_per_cm3": 6.4e+19, "valence_top_at": "Γ", "distance_to_the_next_valence_band_eV": 0.0}, "ground_state": {"method": "r²SCAN", "program": "our DFT code", "energy_above_hull_meV_per_atom": 0, "magnetic_order_without_4f_moments": "none"}, "notes_on_the_results": {"notes": ["Two bands meet at the valence top, to within 5 meV."]}, "run_times": {"this_property": ["Our DFT code, r²SCAN single point with band energies, 2 runs (8 atoms, 64 k-points): 15 s (bands at 40 k-points) and 23 s (bands at 97 k-points) on 4 vCPUs (Intel Xeon).", "Our DFT code, r²SCAN single point with band energies, 4 runs (8 atoms, 64 k-points): from 8 s (bands at 187 k-points) to 15 s (bands at 320 k-points) on 16 vCPUs (Intel Xeon), summing to 49 s.", "BoltzTraP2, band interpolation and Boltzmann transport (8 atoms, 3 bands, 552 irreducible k-points): 18 s on 4 vCPUs (Intel Xeon).", "Together these used 17 vCPU-minutes."]}}